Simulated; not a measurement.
{"formula": "MoTe2O7", "space_group": "P2_1/c", "property": "orbital make-up of the electronic states", "method": {"name": "r²SCAN, with Löwdin's projections of the states", "program": "our DFT code", "known_error": "In our tests on 61 crystals, our DFT code and VASP agreed within 0.05 eV on a centre and 1 point on a share nine times in ten, but another choice of orbitals often changes a share by 10 to 60% of itself, and typically moves a centre by 0.1 eV, or by 0.3 for an early metal's d and 0.7 for a metal's p."}, "notes": ["Our DFT code projects the states on free atoms' orbitals, made orthogonal by Löwdin's method, and our own script averages over energy, so counts and shares are approximate.", "A shell's centre is the mean energy of the middle 80% of its filled states, over all its element's atoms, and its marks are the means around their 10% and 90% points. Its count includes its share of the bonds, so a formally empty shell has one too.", "What a shell has below the lowest energy that is counted, as in the 2s bands of N, O and F, is left out, so its count can be short.", "Energies are from the valence-band top, and states are counted down to −12 eV, or −17 for Te 5s. A shell may have gaps between its marks, so its centre is a mean and needn't be a level. Weight in a distant band can pull a mark far out, and the centre too.", "The shares of the highest filled and the lowest empty state are means over any states that are degenerate with them. Those within 0.3 eV can differ, since a flatter band nearby can outweigh that state.", "The rest of the states lies in shells that aren't named, such as most elements' outer s, or in no orbital, as between the atoms. Most metals' empty p shells aren't projected on, so their neighbours' counts and shares take in part of that weight.", "These states are calculated without spin–orbit coupling, which would split Te 5p.", "The remaining notes are on the crystal's structure and ground state.", "In a wide-gap oxide of Ti, V, Nb, Ta, Mo or W, the gap in r²SCAN is typically 0 to 15% below the measured edge of absorption, by our tests."], "structure": {"cell": {"a": 4.32, "b": 8.768, "c": 15.916, "beta": 95.76}, "sites": [["Mo", "4e", 0.1236, 0.1348, 0.0679], ["Te", "4e", 0.1597, 0.5379, 0.7747], ["Te", "4e", 0.3007, 0.7008, 0.1096], ["O", "4e", 0.0302, 0.6053, 0.55], ["O", "4e", 0.0333, 0.1742, 0.5635], ["O", "4e", 0.0604, 0.1016, 0.1845], ["O", "4e", 0.0939, 0.1461, 0.356], ["O", "4e", 0.4212, 0.6579, 0.6945], ["O", "4e", 0.4267, 0.5256, 0.1898], ["O", "4e", 0.4808, 0.6267, 0.4322]], "relaxed_in": "r²SCAN", "starting_structure": "a measured one from the Crystallography Open Database"}, "values": {"filled_shells": {"Mo 4d": {"electrons_per_atom": 3.4, "centre_eV": -4.09, "lower_mark_eV": -5.7, "upper_mark_eV": -2.4}, "Te 5s": {"electrons_per_atom": 1.4, "centre_eV": -7.87, "lower_mark_eV": -11.1, "upper_mark_eV": -0.6}, "Te 5p": {"electrons_per_atom": 1.8, "centre_eV": -4.22, "lower_mark_eV": -6.7, "upper_mark_eV": -0.9}, "O 2p": {"electrons_per_atom": 4.9, "centre_eV": -2.59, "lower_mark_eV": -5.9, "upper_mark_eV": -0.7}}, "shares_within_0.3_eV_of_the_valence_band_top_percent": {"O 2p": 73, "Te 5p": 12, "Te 5s": 12, "Mo 4d": 1, "the rest": 3}, "shares_within_0.3_eV_of_the_conduction_band_bottom_percent": {"Mo 4d": 56, "O 2p": 31, "Te 5p": 8, "the rest": 5}, "shares_of_the_highest_filled_state_percent": {"O 2p": 73, "Te 5p": 12, "Te 5s": 12, "Mo 4d": 1, "the rest": 2}, "shares_of_the_lowest_empty_state_percent": {"Mo 4d": 54, "O 2p": 26, "Te 5p": 14, "the rest": 6}}, "ground_state": {"method": "r²SCAN", "program": "our DFT code", "energy_above_hull_meV_per_atom": 0, "magnetic_order": "none"}, "run_times": {"this_property": ["Our DFT code, r²SCAN single point with density of states (40 atoms, 54 k-points, 364-point k-mesh for the density of states): 1.7 min on 16 vCPUs (AMD EPYC)."]}}